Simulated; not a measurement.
{"formula": "C9H12N4O", "space_group": "P-1", "property": "spin–orbit splittings at the band edges", "method": {"name": "r²SCAN with spin–orbit coupling", "program": "dft", "known_error": "In our tests on 11 semiconductors with no atom heavier than tellurium, r²SCAN's split-off energies were typically 5% under the measured ones (in Carrier and Wei, arXiv:cond-mat/0403409), while its gaps are usually too narrow, and its spin splittings have had only one test against measurement (Sakano et al., arXiv:1205.3005)."}, "notes": ["The bands, and so the gap, were made self-consistent with spin–orbit coupling, with no atom moved.", "The crystal has an inversion, which with time reversal keeps every level twofold, so no band's spins are split.", "Coordinates of k are in the reciprocal axes of the conventional cell.", "The remaining notes are on the crystal's structure and ground state.", "In a crystal of molecules, the gap in r²SCAN+rVV10 was typically 35 to 45% narrower than by G₀W₀ in our tests."], "structure": {"cell": {"a": 7.069, "b": 7.887, "c": 8.611, "alpha": 88.92, "beta": 75.75, "gamma": 72.89}, "sites": [["C", "2i", 0.0115, 0.2268, 0.2114], ["C", "2i", 0.0256, 0.7274, 0.9538], ["C", "2i", 0.0636, 0.0396, 0.6705], ["C", "2i", 0.1087, 0.6741, 0.3718], ["C", "2i", 0.134, 0.8431, 0.3187], ["C", "2i", 0.2506, 0.6281, 0.9399], ["C", "2i", 0.3262, 0.8666, 0.2713], ["C", "2i", 0.3441, 0.775, 0.6867], ["C", "2i", 0.3861, 0.7363, 0.851], ["H", "2i", 0.0204, 0.6507, 0.7159], ["H", "2i", 0.0192, 0.1489, 0.9722], ["H", "2i", 0.0749, 0.3497, -0.0119], ["H", "2i", 0.1636, 0.381, 0.5164], ["H", "2i", 0.1695, 0.1491, 0.2022], ["H", "2i", 0.2773, 0.5991, 0.0586], ["H", "2i", 0.2926, 0.4999, 0.8729], ["H", "2i", 0.3189, 0.1169, 0.668], ["H", "2i", 0.3559, 0.8617, 0.9186], ["H", "2i", 0.3771, 0.6503, 0.6171], ["H", "2i", 0.4379, 0.8514, 0.6176], ["H", "2i", 0.4524, 0.3364, 0.1658], ["O", "2i", 0.2396, 0.5369, 0.3929], ["N", "2i", 0.0951, 0.3078, 0.6014], ["N", "2i", 0.1267, 0.8707, 0.7054], ["N", "2i", 0.2033, 0.1293, 0.6104], ["N", "2i", 0.493, 0.8738, 0.23]], "relaxed_in": "r²SCAN+rVV10", "starting_structure": "a measured one from the Crystallography Open Database"}, "values": {"r²SCAN_gap_without_the_coupling_eV": 3.86, "r²SCAN_gap_with_the_coupling_eV": 3.85, "valence_top_at": "near k = (0.48, 0.56, 0.29)", "conduction_bottom_at": "zone-boundary point k = (0, 0.5, −0.5)", "valence_spin_splitting_meV": 0, "valence_spin_splitting_coefficient_α_eV_Å": 0, "conduction_spin_splitting_meV": 0, "conduction_spin_splitting_coefficient_α_eV_Å": 0}, "ground_state": {"method": "r²SCAN+rVV10", "program": "dft", "energy_above_hull_meV_per_atom": 203, "magnetic_order": "none"}, "notes_on_the_results": {"notes": ["Without the coupling, neither edge is a threefold level that lies clear of the other bands, so no split-off energy is given.", "The remaining notes are on the crystal's structure and ground state.", "Its volume ends 6% smaller than in the measured structure from which it began. The calculation leaves out thermal and zero-point expansion."]}, "run_times": {"this_property": ["r²SCAN single point, 2 runs (52 atoms): 5 s (24 k-points) and 10 s (96 k-points) on 16 vCPUs.", "r²SCAN single point with band energies, 2 runs (52 atoms, 24 k-points): 6 s (bands at 54 k-points) and 23 s (bands at 119 k-points) on 16 vCPUs.", "r²SCAN+SOC single point with band energies (52 atoms, 24 k-points, with a search for the band edges over many further k-points): 11 s on 16 vCPUs (AMD EPYC).", "Together these used 15 vCPU-minutes."]}}